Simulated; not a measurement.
{"formula": "Mo5Al22", "space_group": "Fdd2", "property": "vacancy", "of": {"defect": "Mo vacancy", "site": ["Mo", "16b", 0.0325, 0.141, 0.7692], "charge": 0}, "method": {"name": "r²SCAN supercell, relaxed in a fixed cell", "program": "dft", "known_error": "In 25 pure metals the vacancy's energy was 0.3 eV from the measured one on average and up to 1.1 eV off; no alloy or metallic compound was checked, and of magnetic compounds only two oxides, whose O vacancies were 0.3 and 0.9 eV too high."}, "notes": ["It is in a supercell of 162 atoms that repeats every 8.7 Å.", "In the compound the chemical potential of Mo is at most its element's, and wherever it is lower, the vacancy costs less by as much.", "An element's sites are numbered in the order in which the structure lists them."], "values": {"formation_energy_with_its_atom_put_in_its_element_eV": 2.84, "the_same_with_no_atom_moved_eV": 3.16, "element_as": "bcc Mo (space group Im-3m)", "change_of_net_moment_muB": 0.0}, "structure": {"cell": {"a": 9.147, "b": 73.175, "c": 4.901}, "sites": [["Mo", "8a", 0, 0, 0], ["Mo", "16b", 0.0325, 0.141, 0.7692], ["Mo", "16b", 0.1083, 0.3048, 0.7514], ["Al", "16b", 0.0034, 0.3415, 0.7564], ["Al", "16b", 0.0155, 0.104, 0.8209], ["Al", "16b", 0.0221, 0.2411, 0.5786], ["Al", "16b", 0.0295, 0.4162, 0.8406], ["Al", "16b", 0.0401, 0.0188, 0.4983], ["Al", "16b", 0.0406, 0.1221, 0.2985], ["Al", "16b", 0.069, 0.3242, 0.2456], ["Al", "16b", 0.0726, 0.2222, 0.0923], ["Al", "16b", 0.085, 0.4354, 0.3281], ["Al", "16b", 0.1022, 0.0367, 0.0004], ["Al", "16b", 0.1203, 0.203, 0.5792]], "relaxed_in": "r²SCAN", "starting_structure": "a calculated one from the Materials Project"}, "ground_state": {"method": "r²SCAN", "program": "dft", "energy_above_hull_meV_per_atom": 7, "magnetic_order": "none"}, "notes_on_the_results": {"notes": ["Of the sites that DFT relaxed, the cheapest is Mo2.", "Relaxing moves the nearest atoms: 11 Al by between 0.13 Å inwards and 0.14 Å outwards.", "A learned potential (PET-OMat) gave DFT its first guesses, and found no other low minimum by pushing the atoms around this vacancy. Also relaxed: Mo3, 0.33 eV higher (its largest move is Al's 0.14 Å); Mo1, 0.44 eV higher (its largest move is Al's 0.12 Å)."]}, "run_times": {"this_property": ["Choice of a supercell: 2 s on 16 vCPUs (AMD EPYC).", "The learned potential PET-OMat, relaxations of a supercell with a vacancy (161 atoms, 3 defect positions): 86 s on 16 vCPUs (AMD EPYC).", "r²SCAN relaxation in a fixed cell, 4 runs (12 k-points): from 2.1 min (161 atoms, 4 steps) to 3.3 min (161 atoms, 6 steps) on 16 vCPUs (AMD EPYC), summing to 10 min.", "r²SCAN single point, 12 runs: from 19 s (54 atoms, 36 k-points) to 6.4 min (161 atoms, 56 k-points) on 16 vCPUs (AMD EPYC), summing to 32 min.", "Together these used 12 vCPU-hours.", "Its runs, timed or not, include those on the perfect crystal, but not any shared ones behind its element's energy."]}}